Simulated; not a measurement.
{"formula": "BaCo2Ga9", "space_group": "P6/mmm", "property": "plasma frequency and Fermi velocity", "method": {"name": "r²SCAN", "program": "The DFT code and BoltzTraP2 26.3.1", "known_error": "In our tests on 28 metals, its plasma frequencies missed the measured ones by 13% in the median and were mostly too high, most of all in the magnets Fe and FeSn, at 1.7 and 2.6 times the measured."}, "notes": ["BoltzTraP2 interpolated the bands from 108 irreducible k-points. The sums over the Fermi surface are at 300 K, without spin–orbit coupling. The plasma frequency is Drude's, unscreened. All electrons are taken to have one mean free path λ, which isn't calculated. Correlations that make electrons heavier are left out."], "values": {"plasma_frequency_eV": 3.31, "rms_fermi_velocity_1e5_m_per_s": 7.31, "resistivity_times_mean_free_path_1e-16_ohm_m2": 33.9, "lowest_plasma_frequency_eV": 2.98, "highest_plasma_frequency_eV": 3.88, "resistivity_times_mean_free_path_along_best_axis_1e-16_ohm_m2": 25.0, "resistivity_times_mean_free_path_along_worst_axis_1e-16_ohm_m2": 41.3}, "structure": {"cell": {"a": 7.838, "c": 3.946}, "sites": [["Ba", "1a", 0, 0, 0], ["Co", "2c", "1/3", "2/3", 0], ["Ga", "3f", 0.5, 0, 0], ["Ga", "6m", 0.2122, 0.4244, 0.5]], "relaxed_in": "r²SCAN", "starting_structure": "a calculated one, made by putting other elements into a structure from the Materials Project or the Crystallography Open Database and relaxing it with the learned potential PET-OMat"}, "ground_state": {"method": "r²SCAN", "program": "dft", "energy_above_hull_meV_per_atom": 0, "magnetic_order": "none"}, "notes_on_the_results": {"notes": ["The plasma frequency is 2.98 eV in the ab plane and 3.88 along c, with a root mean square of 3.31. On their own k-mesh, these sums have 0.14 states per eV and atom at the Fermi level.", "The resistivity times λ is 41.3 × 10⁻¹⁶ Ω m² in the ab plane and 25.0 along c, with a harmonic mean of 33.9."]}, "run_times": {"this_property": ["r²SCAN single point with band energies (12 atoms, 250 k-points, bands at 49 k-points): 21 s on 4 vCPUs (AMD EPYC).", "r²SCAN single point with band energies, 2 runs (12 atoms, 250 k-points): 10 s (bands at 108 k-points) and 20 s (bands at 320 k-points) on 16 vCPUs (AMD EPYC).", "BoltzTraP2, band interpolation and Boltzmann transport, 2 runs (12 atoms, 7 bands): 7 s (49 irreducible k-points) and 8 s (108 irreducible k-points) on 4 vCPUs (Intel Xeon).", "Together these used 10 vCPU-minutes."]}}